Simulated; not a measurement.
{"formula": "SrSnBi", "space_group": "Cm", "property": "relaxed structure and formation energy", "method": {"name": "r²SCAN+rVV10", "program": "dft"}, "notes": ["The hull is built from a list of measured and predicted phases of these elements, in the same method. Most of those were relaxed by a learned potential and then loosely by DFT, which in a few left the potential's cell as it was.", "Without spin–orbit coupling, which lowers free atoms of Tl, Pb, Bi and Po, the cohesive energy is too high.", "The states at the Fermi level are averaged over about 0.1 eV.", "A label such as Sr1 counts that element's sites, in the structure's order.", "The formation energy is relative to fcc Sr (ferromagnetic in r²SCAN+rVV10, unlike the real metal; the moments lower that metal by about 8 meV per Sr atom), grey Sn and rhombohedral Bi."], "values": {"formation_energy_eV_per_atom": -0.619, "energy_above_hull_meV_per_atom": 65, "cohesive_energy_eV_per_atom": 3.27, "band_gap_eV": 0.0, "states_at_fermi_level_per_eV_per_atom": 0.23, "unenhanced_sommerfeld_coefficient_mJ_per_K2_per_mol_of_atoms": 0.55, "density_g_per_cm3": 6.87, "volume_Å3_per_atom": 33.44, "magnetic_order": "none", "formation_energy_with_spin_orbit_eV_per_atom": -0.615, "band_gap_with_spin_orbit_eV": 0.0, "states_at_fermi_level_with_spin_orbit_per_eV_per_atom": 0.28, "dimensions_of_bonding": 3, "is_polar": true, "nearest_neighbours_Å": {"Sn–Sn": 2.91, "Bi–Bi": 3.23, "Sr–Sn": 3.37}, "neighbours": {"Sr1": "5 Sn (2 at 3.37, 2 at 3.55 and 1 at 3.61 Å) and 4 Bi (2 at 3.54, 1 at 3.57 and 1 at 3.85 Å) [1 more Sn at 3.94 Å]", "Sr2": "4 Sn (2 at 3.39, 1 at 3.47 and 1 at 3.96 Å) and 6 Bi (5 at 3.48 to 3.55 and 1 at 4.06 Å)", "Sn1": "2 Sn at 2.91 Å (105° apart), 5 Sr at 3.37 to 3.96 Å and 2 Bi at 3.50 Å", "Sn2": "2 Sn at 2.91 Å (105° apart), 2 Bi at 3.25 and 3.27 Å and 4 Sr (2 at 3.39 and 2 at 3.55 Å) [1 more Sr at 3.94 Å]", "Bi1": "2 Bi at 3.23 Å, 3 Sn (1 at 3.27 and 2 at 3.50 Å) and 5 Sr (2 at 3.54, 2 at 3.55 and 1 at 4.06 Å) [1 more Sr at 4.59 Å]", "Bi2": "2 Bi at 3.23 Å, 1 Sn at 3.25 Å and 5 Sr at 3.48 to 3.85 Å"}, "lowest_mixture_of_other_formulas": [{"formula": "Sr2Bi3", "space_group": "Pnna", "share_of_atoms": 0.556, "formation_energy_eV_per_atom": -0.855, "structure_is_from": "the Materials Project"}, {"formula": "SrSn2", "space_group": "P6_3mc", "share_of_atoms": 0.333, "formation_energy_eV_per_atom": -0.627, "structure_is_by_analogy": true}, {"formula": "Sn", "share_of_atoms": 0.111}], "energy_above_that_mixture_meV_per_atom": 65}, "structure": {"cell": {"a": 12.117, "b": 4.622, "c": 7.397, "beta": 104.38}, "sites": [["Sr", "2a", 0, 0, 0], ["Sr", "2a", 0.2713, 0, 0.5319], ["Sn", "2a", 0.2994, 0, 0.0104], ["Sn", "2a", 0.7222, 0, 0.1853], ["Bi", "2a", 0.6147, 0, 0.7339], ["Bi", "2a", 0.9739, 0, 0.47]], "relaxed_in": "r²SCAN+rVV10", "before_relaxation": {"source": "a calculated one from the Alexandria database", "space_group": "P1", "cell": {"a": 4.787, "b": 6.47, "c": 7.318, "alpha": 75.58, "beta": 89.5, "gamma": 68.49}, "sites": [["Sr", "1a", 0, 0, 0], ["Sr", "1a", 0.284, 0.4363, 0.5616], ["Sn", "1a", 0.5718, 0.8584, 0.3512], ["Sn", "1a", 0.9691, 0.0638, 0.4918], ["Bi", "1a", 0.2987, 0.3909, 0.0854], ["Bi", "1a", 0.6573, 0.6882, 0.8072]]}}, "notes_on_the_results": {"notes": ["DFT reaches this structure both by itself and after a learned potential has taken the relaxation's first steps. No distortion of lower symmetry was looked for, except any that an order of spins or orbitals brings, so the crystal may be unstable against one.", "The values with spin–orbit coupling rest on a further run, with no atom moved. All the others leave it out. The coupling's change in the states at the Fermi level is only rough, above all near a band's edge, since its tetrahedra aren't corrected for the bands' curvature.", "The crystal's relaxation began in space group P1 with 6 atoms in the primitive cell, and ended within 0.03 Å of the higher symmetry of space group Cm.", "Another structure of this formula, one built by analogy with a form of SrSnP, in space group P4/nmm, lies 21 meV per atom above the crystal.", "No moments survive from a start with parallel spins.", "It has no gap, as the valence and conduction bands overlap, by at least 0.51 eV.", "With spin–orbit coupling it has no gap, as the valence and conduction bands overlap by at least 0.47 eV. Without it there is none, as they overlap by at least 0.51 eV. The two overlaps come from different k-points, so a change in them needn't all be the coupling's."], "on_the_method": {"known_error": "On compounds with a large volume per atom in our tests, it missed measured formation enthalpies by 0.06 eV per atom and volumes by 1.7% on average. Its competing phases and elements may have used any of our builds. Put on one zero, their energies agreed within 0.13 meV per atom in nine of ten, but about one magnetic run in fifty ended in another state."}}, "run_times": {"relaxation_and_ground_state": ["The learned potential PET-MAD, first guess at the structure, which DFT may not use (6 atoms): 12 s on 4 vCPUs (AMD EPYC).", "r²SCAN+rVV10 single point, 3 runs (6 atoms): from 17 s (160 k-points, light settings) to 26 s (60 k-points, spin-polarised) on 4 vCPUs (AMD EPYC), summing to 63 s.", "r²SCAN+rVV10 single point (6 atoms, 160 k-points, spin-polarised, light settings): 13 s on 16 vCPUs (AMD EPYC).", "r²SCAN+rVV10 relaxation, 3 runs (6 atoms): from 16 s (80 k-points, 7 steps) to 56 s (504 k-points, 9 steps) on 16 vCPUs (AMD EPYC), summing to 1.7 min.", "r²SCAN+rVV10 single point with band energies, 3 runs (6 atoms, 252 k-points): from 9 s (bands at 15 k-points) to 27 s (bands at 564 k-points) on 16 vCPUs (AMD EPYC), summing to 47 s.", "r²SCAN+rVV10 single point with density of states (6 atoms, 112 k-points, 896-point k-mesh for the density of states): 14 s on 16 vCPUs (AMD EPYC).", "r²SCAN+rVV10+SOC single point with density of states (6 atoms, 112 k-points, 896-point k-mesh for the density of states): 49 s on 16 vCPUs (AMD EPYC).", "r²SCAN+rVV10+SOC single point with band energies (6 atoms, 112 k-points, bands at 13 k-points): 18 s on 16 vCPUs (AMD EPYC).", "Together these used 70 vCPU-minutes."]}}